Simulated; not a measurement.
{"formula": "ZnSc2GeO6", "space_group": "R3", "property": "electronic permittivity and Born charges", "method": {"name": "HSE06 perturbation theory, with the ions held, on the structure from r²SCAN", "program": "dft", "known_error": "In our tests of HSE06 on 19 crystals without moments, the electronic permittivity was typically 2% from the measured one, and at worst 35% too low."}, "notes": ["The indices and the reflectance, at normal incidence, hold well below the gap and above the vibrations, and the polarisability is by Clausius and Mossotti's relation. A single permittivity is a mean over directions, and the single index and the reflectance follow from the mean electronic permittivity. The principal indices are listed lowest first, and the birefringence is their spread.", "Tensors have x along a and y in the plane of a and b, and a Born tensor is that of the atom at its site's listed position, with a row for each direction of the field. An element's sites are numbered in the structure's order.", "The structure's stability wasn't tested in HSE06.", "The remaining notes are on the crystal's structure and ground state.", "The gap in r²SCAN is typically 20 to 30% too narrow, by our tests."], "structure": {"cell": {"a": 5.185, "c": 13.893}, "sites": [["Zn", "3a", 0, 0, 0], ["Sc", "3a", 0, 0, 0.2218], ["Sc", "3a", 0, 0, 0.729], ["Ge", "3a", 0, 0, 0.5212], ["O", "9b", 0.0349, 0.3376, 0.1233], ["O", "9b", 0.0447, 0.6617, 0.2818]], "relaxed_in": "r²SCAN", "starting_structure": "a calculated one from the Alexandria database"}, "values": {"electronic_permittivity": 3.98, "refractive_index": 2.0, "principal_refractive_indices": [1.968, 2.009, 2.009], "birefringence": 0.041, "reflectance_below_the_gap": 0.11, "electronic_polarisability_Å3_per_formula_unit": 12.8, "electronic_permittivity_tensor": [[4.04, 0, 0], [0, 4.04, 0], [0, 0, 3.87]], "born_charges_e": [{"site": "Zn", "mean": 2.38, "tensor": [[2.41, 0.07, 0], [-0.07, 2.41, 0], [0, 0, 2.33]]}, {"site": "Sc1", "mean": 3.77, "tensor": [[4.04, -0.15, 0], [0.15, 4.04, 0], [0, 0, 3.23]]}, {"site": "Sc2", "mean": 3.88, "tensor": [[3.8, 0.01, 0], [-0.01, 3.8, 0], [0, 0, 4.03]]}, {"site": "Ge", "mean": 4.06, "tensor": [[4.11, 0.01, 0], [-0.01, 4.11, 0], [0, 0, 3.96]]}, {"site": "O1", "mean": -2.35, "tensor": [[-2.41, 0.01, -0.61], [-0.08, -2.43, -0.16], [-0.73, -0.24, -2.22]]}, {"site": "O2", "mean": -2.34, "tensor": [[-2.59, 0.21, -0.12], [0.25, -2.14, 0.41], [-0.08, 0.47, -2.29]]}]}, "ground_state": {"method": "r²SCAN", "program": "dft", "energy_above_hull_meV_per_atom": 63, "magnetic_order": "none"}, "run_times": {"this_property": ["HSE06 single point (10 atoms, 3×3×3 k-mesh): 10 s on 16 vCPUs (Intel Xeon).", "HSE06 DFPT permittivity and Born charges with their ground state (10 atoms, 3×3×3 k-mesh, further k-points of its own for the field's response): 33 s on 16 vCPUs (Intel Xeon).", "Together these used 11 vCPU-minutes."]}}